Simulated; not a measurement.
{"subject": "Segregation of Cl to the coincidence interface of Mo(001) with TiN(001)", "series": ["Guests at the coincidence interface of Mo(001) with TiN(001), in which the guest changes", "Cl at the interfaces of Mo (bcc), in which the other material or the faces that meet changes"], "method": "Plane-wave PAW r²SCAN, at a cutoff of 510 eV, with no spin–orbit coupling, zero-point energy or entropy. The periodic cell has 146 sites and one guest for every 0.79 nm² of the interface, 8.9 Å from its images. Its size is fixed, and its second interface, whose atoms are held, is 15.0 Å away across the Mo. The learned potential PET-MAD proposed forms at the interface from 74 starts. r²SCAN relaxed 9 of those forms, mostly the likeliest to be lowest. The perfect crystal, in a cell of 128 sites, was searched likewise. The starts had the guest both on sites and in holes, and an atom that it replaces goes to the perfect crystal. The interface has more symmetry than the whole cell, so some of the forms that were relaxed may be near copies. Only the lowest of any that match is listed. A guest beside a vacancy wasn't tried, and a large one may lie lower there. Nor was it tried on the sites of the TiN or inside that, where it may lie lower. Relaxations ran to 0.015 eV/Å, looser than the program's default, on 5 k-points with a Gaussian smearing of 0.25 eV. Each energy is a single point on 33 k-points, at a smearing of 0.15 eV, with a search for lower electronic states, extrapolated to no smearing. In those the program solves a few k-points and interpolates to the rest, which isn't its default, and the search's trials take a coarser mesh. The other cells' meshes are about as dense. The other methods are such single points on r²SCAN's lowest structures, scaled to their own volume of Mo: PBEsol (480 eV, lengths × 0.9932) and RPBE (480 eV, lengths × 1.008). Neighbours are an element's atoms up to 1.25 times as far as its nearest. A segregation energy is a form's energy less that of the guest's lowest form in the perfect crystal, so a negative one means that the interface binds it. Whether the guest would dissolve or precipitate isn't tested.", "known_errors": "In our tests on 6 cases at interfaces, twice the area moved the lowest segregation energy by 0.04 eV on average (8% of the mean size, and at most 0.11 eV), and the change in the work of separation by 0.07 eV on average (8% of the mean size, and at most 0.18 eV). Harder searches on other potentials found a form over 0.05 eV lower, in the bulk or at the interface, in none of 20 random cases, and on the faces in 4 of 20. None of those tests had a compound wire or SiO2. ", "lab_check": "Too few measurements could be compared to pass or fail our segregation energies at interfaces. Against the only one, a loosely measured enthalpy at Al's interface with Al₂O₃, r²SCAN bound the guest too weakly, by 57% of the measured size.", "clean_interface": {"method": "r²SCAN", "surface_cells_of_wire_and_partner": [8, 9], "angle_between_their_shortest_lattice_vectors_deg": 45.0, "wire_strain_percent": 0, "partner_principal_strains_percent": [-0.7, -0.7], "wire_thickness_A": 15.0, "partner_thickness_A": 8.7, "wire_atoms_in_a_full_layer": 8, "wire_atoms_added_at_the_interface": 2, "wires_outer_layers": [{"atoms": 10, "spacing_from_the_partners_first_layer_A": 2.23}], "pairs_across_the_interface": {"Mo-N": {"shortest_A": 2.03, "within_2.7_A": {"pairs_per_nm2": 11.3, "mean_A": 2.19}}, "Mo-Ti": {"shortest_A": 2.56, "within_3.77_A": {"pairs_per_nm2": 46.6, "mean_A": 3.04}}}, "work_of_separation_J_m2": 2.38, "parted_face": "The faces keep the interface's own arrangement or number of atoms, so they aren't both perfect.", "work_of_adhesion_against_a_perfect_face_J_m2": 2.26, "work_of_parting_one_layer_within_the_wire_J_m2": 4.89, "found_by": "learned potentials' searches over translations and the number of the wire's atoms, with the lowest forms relaxed in r²SCAN. The orientation and termination were chosen, and the interface was kept sharp."}, "in_the_perfect_crystal": [{"form": "in place of Mo", "r²SCAN": {"site_without_the_guest": {"neighbours": "14 Mo at a mean 2.91 Å", "Voronoi_volume_A3": 15.6}, "guest_off_that_site_A": 0.47, "guest_to_neighbours_A": {"Mo": [2.49, 2.49, 2.49, 2.49, 2.77, 3.04, 3.05, 3.05, 3.05]}, "guest_Voronoi_volume_A3": 15.7, "largest_move_of_the_host_A": 0.09, "guest_Bader_charge_e": -0.8}}], "at_the_interface": [{"form": "in place of Mo, 1.2 Å from the plane", "r²SCAN": {"site_without_the_guest": {"neighbours": "1 Ti at a mean 2.56 Å, 9 Mo at a mean 2.73 Å and 4 N at a mean 3.54 Å", "Voronoi_volume_A3": 15.3}, "guest_off_that_site_A": 0.7, "guest_to_neighbours_A": {"Ti": [2.49], "Mo": [2.56, 2.58, 2.62, 2.92, 2.95, 3.19], "N": [2.93, 2.93, 3.23, 3.24]}, "guest_Voronoi_volume_A3": 17.2, "largest_move_of_the_host_A": 0.47, "guest_Bader_charge_e": -0.78, "segregation_energy_eV": -3.34}}, {"form": "in place of Mo, 1.3 Å from the plane (the tightest site)", "r²SCAN": {"site_without_the_guest": {"neighbours": "1 N at a mean 2.04 Å and 4 Mo at a mean 2.58 Å", "Voronoi_volume_A3": 15.1}, "guest_off_that_site_A": 0.95, "guest_to_neighbours_A": {"Mo": [2.38, 2.38, 2.4, 2.43], "N": [2.71, 3.31], "Ti": [2.76, 3.27]}, "guest_Voronoi_volume_A3": 16.3, "largest_move_of_the_host_A": 0.54, "guest_Bader_charge_e": -0.83, "segregation_energy_eV": -2.51}}, {"form": "in place of Mo, 1.2 Å from the plane", "r²SCAN": {"site_without_the_guest": {"neighbours": "1 N at a mean 2.32 Å, 7 Mo at a mean 2.81 Å and 4 Ti at a mean 3.15 Å", "Voronoi_volume_A3": 16.3}, "guest_to_neighbours_A": {"Mo": [2.49, 2.5, 2.5, 2.71, 2.71], "N": [2.66], "Ti": [2.97, 3.31, 3.31, 3.4]}, "guest_Voronoi_volume_A3": 16.9, "largest_move_of_the_host_A": 0.26, "guest_Bader_charge_e": -0.79, "segregation_energy_eV": -2.45}}, {"form": "in place of Mo, 1.3 Å from the plane (the roomiest site)", "r²SCAN": {"site_without_the_guest": {"neighbours": "1 N at a mean 2.35 Å, 9 Mo at a mean 3.00 Å and 4 Ti at a mean 3.19 Å", "Voronoi_volume_A3": 17.7}, "guest_off_that_site_A": 0.4, "guest_to_neighbours_A": {"Mo": [2.47, 2.47, 2.47, 2.47, 3.07], "N": [2.87]}, "guest_Voronoi_volume_A3": 18.1, "largest_move_of_the_host_A": 0.17, "guest_Bader_charge_e": -0.71, "segregation_energy_eV": -2.32}}], "lowest_form": {"segregation_energy_eV": {"r²SCAN": -3.34, "PBEsol": -2.78, "RPBE": -2.91}, "agreement": "The methods agree on the sign. In r²SCAN, PBEsol and RPBE the interface binds the guest. They span 0.56 eV, or 17% of the largest."}, "cohesion": {"method": "The cell is parted between its two materials by 13 Å of vacuum, with a dipole correction, and relaxed. The change in the work of separation is the guest's energy on the faces less that in its lowest form at the interface (Rice and Wang's measure), so a positive one strengthens it and a negative one embrittles it. This is ideal brittle parting, with no plasticity, and it matters only as far as the guest gathers there. r²SCAN relaxed 6 of the potential's forms on the faces. Some places that would also draw an added Mo atom out of the perfect crystal aren't counted for an added guest. The two materials stay joined at the cell's second interface.", "lab_check": "This sort missed its lab check, of the sign of a guest's effect on adhesion. With the guest in the lowest form that counted on either face, r²SCAN (in some cases r²SCAN+rVV10) had the right sign in 12 of 13 cases where it lowers a measured adhesion, and in 6 of 11 where it raises one (3 of 11 before we found values on oxides' faces unsound, and stopped counting them). With the guest kept on the wire's face those were 9 of 13 and 9 of 11. Most of the measurements are loose, and a bare face can be far more reactive than a real one.", "with_the_guest_on_the_face_of_the_wire": {"form": "0.6 Å beyond the outermost plane of the face of Mo, with one Mo site left empty 1.7 Å away", "r²SCAN": {"site_without_the_guest": {"neighbours": "5 Mo at a mean 2.62 Å"}, "guest_off_that_site_A": 1.66, "guest_to_neighbours_A": {"Mo": [2.51, 2.51]}, "largest_move_of_the_host_A": 0.16, "guest_Bader_charge_e": -0.68, "change_in_work_function_eV": 0.3, "segregation_energy_eV": -6.81}, "change_in_work_of_separation_eV_per_guest": {"r²SCAN": -3.47, "PBEsol": -3.36, "RPBE": -3.54}, "at_this_coverage": {"r²SCAN": {"J_m2": -0.7, "percent_of_the_clean_work": -29.4}}, "agreement": "The methods agree on the sign. In r²SCAN, PBEsol and RPBE it lowers the work of separation of the interface. They span 0.18 eV, or 5% of the largest."}, "with_the_guest_on_the_face_of_the_other_material": {"form": "added, 2.4 Å beyond the outermost plane of the face of TiN", "r²SCAN": {"guest_to_neighbours_A": {"Ti": [2.34]}, "largest_move_of_the_host_A": 0.26, "guest_Bader_charge_e": -0.7, "change_in_work_function_eV": 1.33, "segregation_energy_eV": -5.96}, "change_in_work_of_separation_eV_per_guest": {"r²SCAN": -2.62, "PBEsol": -2.27, "RPBE": -2.73}, "at_this_coverage": {"r²SCAN": {"J_m2": -0.53, "percent_of_the_clean_work": -22.2}}, "agreement": "The methods agree on the sign. In r²SCAN, PBEsol and RPBE it lowers the work of this parting, which isn't the easiest. They span 0.46 eV, or 17% of the largest."}}, "structure": {"about": "The lowest form at the interface, relaxed in r²SCAN, in Å, from the guest outwards. The interface is normal to z.", "cell": [[6.301, 6.301, 0.0], [-6.301, 6.301, 0.0], [-0.391, -0.391, 23.641]], "atoms": "Cl 0.00 0.00 0.00; Ti -0.28 0.26 2.46; Mo 2.55 0.27 0.04; Mo -0.29 -2.56 0.03; Mo 1.35 -1.38 -1.77; Mo 1.33 1.94 -1.73; N -0.28 -1.86 2.24; N 1.84 0.26 2.26; Mo -1.97 -1.35 -1.73; Mo -0.30 3.18 -0.04; Mo -3.20 0.28 -0.04; Mo -1.94 1.91 -1.72; N -2.38 0.26 2.17; N -0.28 2.37 2.19; Mo -0.31 0.29 -3.30; Ti 1.77 -1.78 2.45; Ti 1.75 2.30 2.43; Ti -2.32 -1.77 2.41; Ti -2.32 2.30 2.40; Mo 3.77 -1.95 0.44; Mo 1.93 -3.78 0.43; Mo 2.81 0.29 -3.30; Mo -0.31 -2.83 -3.30; N -0.28 0.26 4.49; Mo 3.78 2.50 0.44; Ti 3.97 0.26 2.40; Ti -0.28 -3.99 2.40; Mo -0.31 3.40 -3.30; Mo -3.42 0.28 -3.30; Mo 1.95 4.33 0.42; Ti -0.28 -1.84 4.48; Ti 1.82 0.27 4.50; N 3.92 -1.84 2.46; N 1.82 -3.93 2.46; Mo 4.52 -1.18 -1.83; Mo 1.15 -4.55 -1.84; Ti -2.38 0.27 4.46; Ti -0.28 2.37 4.48; Ti -0.28 4.51 2.39; Ti -4.54 0.27 2.40; Mo 4.54 1.74 -1.83; Mo 2.85 -2.88 -3.26; N 1.82 -1.84 4.51; N -2.39 -3.93 2.45; Mo 1.27 -1.29 -4.89; Mo 1.27 1.85 -4.89; N -2.39 -1.84 4.47; Mo -1.87 -1.29 -4.89; N 1.82 2.37 4.50; N -4.48 -1.84 2.44; Mo 2.84 3.44 -3.24; Mo -1.87 1.85 -4.89; Mo 1.16 5.12 -1.84; N -2.38 2.37 4.49; N 3.92 0.26 4.52; N -0.28 -3.94 4.50; Mo 6.00 0.28 -0.01; Ti 3.92 -1.84 4.49; Ti 1.82 -3.94 4.49; N -0.28 4.46 4.51; N -4.48 0.26 4.50; Ti -2.38 -3.94 4.47; Mo -0.30 0.28 -6.43; N -0.28 -6.04 2.31; Ti -0.30 0.25 6.56; Ti -4.49 -1.84 4.47; Mo 4.42 -1.31 -4.88; Mo 1.28 -4.44 -4.90; Mo 4.41 1.86 -4.90; N 1.82 0.27 6.61; N -0.28 -1.84 6.61; Mo 5.99 0.28 -3.38; N -0.28 2.37 6.61; N -2.38 0.27 6.60; Mo 2.84 0.28 -6.44; Mo -0.30 -2.86 -6.45; Mo 1.28 5.00 -4.90; Ti 1.85 -1.84 6.64; Ti 1.84 2.39 6.62; Ti -2.40 -1.85 6.62; Mo -0.30 3.42 -6.44; Mo -3.44 0.28 -6.45; Ti -2.38 2.40 6.64; Ti -0.28 -6.04 4.55; Mo 2.85 -2.88 -6.42; Ti -0.30 -3.92 6.63; Ti 3.92 0.25 6.68; Mo 2.85 3.43 -6.42; N 1.82 -3.94 6.61; N 3.92 -1.83 6.65; Ti -4.47 0.25 6.63; Ti -0.30 4.47 6.68; N -2.38 -3.95 6.64; N -4.50 -1.84 6.63; Mo 1.27 -1.31 -8.05; Mo 1.28 1.85 -8.04; Mo -1.87 -1.30 -8.07; Mo -1.87 1.84 -8.05; N -0.30 0.25 8.78; Mo 6.00 0.28 -6.46; Ti 1.76 0.32 8.68; Ti -0.27 -1.82 8.70; N -0.28 -6.04 6.61; Ti -0.24 2.31 8.68; Ti -2.37 0.29 8.70; N -2.37 -1.82 8.58; N 1.84 -1.86 8.79; Mo 4.43 -1.30 -8.00; N 1.84 2.40 8.77; Mo 1.28 -4.45 -8.05; Mo 4.43 1.86 -8.05; N -2.41 2.39 8.79; Mo 1.29 5.00 -8.04; Mo -0.30 0.26 -9.59; N -0.30 -3.90 8.78; Ti 1.78 -3.97 8.69; N 3.90 0.24 8.89; Ti 3.93 -1.82 8.78; N -4.45 0.26 8.78; Ti -2.38 -3.98 8.78; N -0.31 4.46 8.89; Mo 2.84 0.28 -9.58; Mo -0.30 -2.87 -9.60; Ti -4.53 -1.82 8.78; Mo -0.28 3.41 -9.58; Mo -3.43 0.27 -9.60; Mo 2.85 -2.89 -9.59; Ti -0.21 -5.96 8.65; Mo 2.86 3.43 -9.59; Mo -0.62 -0.07 10.94; Mo 2.70 -0.23 10.98; Mo 6.02 0.28 -9.58; Mo 1.27 -1.30 -11.23; Mo 1.28 1.83 -11.22; Mo -0.63 -3.38 10.93; Mo -0.78 3.25 10.98; Mo -1.87 -1.31 -11.27; Mo -1.86 1.83 -11.23; Mo 2.37 2.92 10.92; Mo -3.93 -0.08 10.93; Mo 2.63 -3.11 10.94; Mo 4.43 -1.31 -11.04; Mo 1.29 -4.46 -11.22; Mo 4.44 1.87 -11.19; Mo 5.44 -0.31 11.01; Mo 1.31 4.99 -11.19"}, "run_times": ["relaxations with the learned potential PET-MAD, which propose the guest's sites, 3 runs (128 to 146 atoms): 147 to 385 s each on 16 vCPUs (AMD EPYC, Intel Xeon).", "r²SCAN relaxation, 20 runs (128 to 147 atoms): 151 to 964 s each on 8 vCPUs (AMD EPYC).", "r²SCAN single point, with a search for lower electronic states, in the DFT code, 10 runs (128 to 146 atoms): 35 to 87 s each on one H200.", "PBEsol stresses of the perfect crystal, for its lattice, in the DFT code (1 atoms): 5 s on 16 vCPUs (AMD EPYC).", "PBEsol single point, with a search for lower electronic states, in the DFT code, 5 runs (128 to 146 atoms): 27 to 36 s each on one H100.", "PBEsol single point, with a search for lower electronic states, in the DFT code (128 atoms): 269 s on 16 vCPUs (AMD EPYC).", "RPBE stresses of the perfect crystal, for its lattice, in the DFT code (1 atoms): 4 s on 16 vCPUs (AMD EPYC).", "RPBE single point, with a search for lower electronic states, in the DFT code (128 atoms): 21 s on one H100.", "RPBE single point, with a search for lower electronic states, in the DFT code (128 atoms): 164 s on 16 vCPUs (AMD EPYC).", "r²SCAN single point, with a search for lower electronic states, in the DFT code, 4 runs (146 to 147 atoms): 46 to 96 s each on one H100.", "RPBE single point, with a search for lower electronic states, in the DFT code, 6 runs (146 to 147 atoms): 24 to 37 s each on one H200.", "r²SCAN relaxation, 6 runs (146 to 147 atoms): 19 to 27 s each on one H200.", "r²SCAN relaxation, 2 runs (146 to 147 atoms): 22 s each on one H100.", "PBEsol single point, with a search for lower electronic states, in the DFT code, 2 runs (146 to 147 atoms): 34 to 38 s each on one H200."]}